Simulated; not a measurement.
{"formula": "TiRhAs", "space_group": "F-43m", "property": "phonon spectrum", "method": {"name": "harmonic phonons by finite displacements in r²SCAN", "program": "The DFT code for the forces and phonopy 4.13 for the interpolation, with our own scripts for the force constants and sums", "known_error": "In our tests of r²SCAN on insulators without moments, the highest optical frequency at Γ, without any longitudinal shift, was typically 1.3% from the measured one (91 crystals) and the entropy at 298 K 1.2% (62), with nine in ten within about 6 and 4%, but one soft polar mode was 30% too low."}, "notes": ["The force constants are from frozen waves at 8 distinct wavevectors, on a superlattice that is at least 16 Å across.", "The LO–TO splitting is from Born charges and ε∞ found by perturbation theory with r²SCAN.", "The optical frequencies at Γ are without the shift of the longitudinal modes.", "The sums over the modes are given whether or not the crystal survives to each temperature, and leave out anharmonicity and thermal expansion.", "An instability between the calculated wavevectors could be missed, as could a weak one to a uniform strain.", "The Debye temperature is that of a Debye spectrum with the same mean frequency, and can lie far from the usual one, which rests on the sound waves.", "The dispersion's lines are in the reciprocal axes of the conventional cell, and run from Γ up to the wave that doubles the primitive cell. A point with * is interpolated, which is least sure for the lowest branches, and can make a real mode imaginary. At ζ = 0 the longitudinal modes have their shift for that direction."], "values": {"has_imaginary_modes": false, "highest_frequency_cm-1": 305, "optical_frequencies_at_gamma_cm-1": [218, 218, 218, 254, 254, 254], "highest_longitudinal_frequency_at_gamma_cm-1": 304, "frequencies_at_zone_boundary_cm-1": {"L": [107, 107, 188, 211, 211, 218, 252, 252, 298], "X": [134, 134, 174, 198, 198, 216, 273, 273, 287]}, "dispersion_cm-1": {"(ζ, 0, 0)": {"ζ = 0": [0, 0, 0, 218, 218, 220, 254, 254, 304], "ζ = 1/4*": [44, 44, 78, 215, 219, 219, 257, 257, 303], "ζ = 1/2": [86, 86, 145, 200, 216, 216, 262, 262, 299], "ζ = 3/4*": [119, 119, 179, 198, 206, 206, 270, 270, 291], "ζ = 1": [134, 134, 174, 198, 198, 216, 273, 273, 287]}, "(ζ, ζ, 0)": {"ζ = 0": [0, 0, 0, 218, 218, 220, 254, 254, 304], "ζ = 1/4*": [49, 63, 112, 213, 218, 223, 251, 259, 304], "ζ = 1/2": [98, 124, 167, 195, 210, 230, 252, 265, 298], "ζ = 3/4*": [128, 148, 172, 184, 200, 224, 263, 269, 293], "ζ = 1": [134, 134, 174, 198, 198, 216, 273, 273, 287]}, "(ζ, ζ, ζ)": {"ζ = 0": [0, 0, 0, 218, 218, 220, 254, 254, 304], "ζ = 1/8*": [33, 33, 73, 219, 219, 220, 254, 254, 305], "ζ = 1/4": [66, 66, 134, 218, 218, 219, 253, 253, 305], "ζ = 3/8*": [95, 95, 175, 214, 214, 217, 252, 252, 302], "ζ = 1/2": [107, 107, 188, 211, 211, 218, 252, 252, 298]}}, "density_of_states": {"bin_width_cm-1": 20, "percent_of_modes": [0, 0, 1, 2, 3, 7, 7, 3, 9, 9, 16, 9, 12, 11, 8, 3]}, "mean_frequency_cm-1": 203, "mean_frequency_by_element_cm-1": {"Ti": 246, "Rh": 174, "As": 191}, "debye_temperature_of_the_mean_frequency_K": 390, "widest_gap_cm-1": 15, "branch_groups": [{"branches": 6, "range_cm-1": [0, 235], "kinetic_energy_percent": {"As": 44, "Rh": 42, "Ti": 14}}, {"branches": 2, "range_cm-1": [250, 273], "kinetic_energy_percent": {"Ti": 69, "Rh": 17, "As": 13}}, {"branches": 1, "range_cm-1": [287, 305], "kinetic_energy_percent": {"Ti": 76, "As": 12, "Rh": 12}}], "zero_point_energy_meV_per_atom": 37.8, "vibrational_free_energy_meV_per_atom": {"50 K": 38, "100 K": 35, "200 K": 21, "298 K": -3, "600 K": -120, "1000 K": -333}, "vibrational_entropy_J_per_K_mol_atoms": {"50 K": 1.6, "100 K": 7.3, "200 K": 19.3, "298 K": 28.1, "600 K": 44.7, "1000 K": 57.3}, "isochoric_heat_capacity_J_per_K_mol_atoms": {"50 K": 4.2, "100 K": 13.0, "200 K": 20.7, "298 K": 22.9, "600 K": 24.4, "1000 K": 24.7}, "isochoric_specific_heat_at_298_K_J_per_g_K": 0.304, "mean_on_site_force_constant_N_per_m": {"Ti": 178, "Rh": 206, "As": 173}, "rms_displacement_along_one_axis_at_298_K_Å": {"Ti": 0.066, "Rh": 0.066, "As": 0.067}, "rms_displacement_along_one_axis_at_0_K_Å": {"Ti": 0.04, "Rh": 0.033, "As": 0.037}}, "structure": {"cell": {"a": 5.856}, "sites": [["Ti", "4a", 0, 0, 0], ["Rh", "4c", 0.25, 0.25, 0.25], ["As", "4b", 0.5, 0.5, 0.5]], "relaxed_in": "r²SCAN", "starting_structure": "a calculated one from the Open Quantum Materials Database"}, "ground_state": {"method": "r²SCAN", "program": "dft", "energy_above_hull_meV_per_atom": 0, "magnetic_order": "none"}, "notes_on_the_results": {"notes": ["The zone's boundary is listed only where a wave doubles the cell. The softest mode there has 61% of its kinetic energy on Rh, 29% on As and 10% on Ti, and moves the atoms mostly across the wavevector. Rh moves furthest.", "The remaining notes are on the crystal's structure and ground state.", "At its size, the gap in r²SCAN is typically 20 to 40% too narrow, by our tests, and can be under half the real one."]}, "run_times": {"this_property": ["r²SCAN single point, 24 runs: from 7 s (3 atoms, 8×8×8 k-mesh) to 92 s (12 atoms, 128 k-points) on 4 vCPUs (Intel Xeon), summing to 26 min.", "r²SCAN DFPT permittivity and Born charges with their ground state (3 atoms, 7×7×7 k-mesh, further k-points of its own for the field's response): 13 s on 4 vCPUs (Intel Xeon).", "phonopy, phonon spectrum and thermal properties from given force constants (3 atoms): 1 s on 4 vCPUs (AMD EPYC).", "phonopy, phonon density of states from given force constants (3 atoms): 2 s on 4 vCPUs (AMD EPYC).", "phonopy, phonon dispersion from given force constants (3 atoms): 1 s on 4 vCPUs (AMD EPYC).", "Together these used 1.7 vCPU-hours."]}}